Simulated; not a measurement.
{"fragment": "NH", "formula": "HN", "covered_by": "NH*, 16 in the cell, or 14.4 a nm²", "face": "Mo(321)", "about": "Part of a network of reactions for the thermal atomic layer deposition of Mo on itself. The slab was cut from the crystal at rev-vdW-DF2's lattice (a = 3.149 Å), and is 8.2 Å thick, with its lowest 45% of atoms held. It has narrow (110) terraces, between close-packed steps. In rev-vdW-DF2's tests of this slab with Cl, CO and an adatom, a finer k-mesh than the energies' moved an energy of adsorption by up to 0.02 eV (0.9%), a wider cell (where the site was the same) by 0.010 eV (0.5%), and more held layers by 0.007 eV (0.4%), where the percentages are of those energies' mean size.", "method": "Plane-wave PAW DFT in our DFT code. rev-vdW-DF2 made the structures and vibrations, from starts that learned potentials proposed, and r²SCAN+rVV10, optB88-vdW and RPBE are single points on those structures. optB88-vdW is close kin to rev-vdW-DF2, so their agreement shows little. RPBE has no dispersion, so it binds large fragments too weakly, to the slab and to each other. A star marks what is adsorbed. Energies are electronic, with no zero-point energy unless they say so. PET-MAD ran with D3 dispersion. The slab is Mo66, with its lowest 30 atoms held, in a cell of 1.11 nm² by 25 Å, with a dipole correction. Its k-mesh is 2×2 shifted for structures and 3×3 for energies, which are extrapolated from a Gaussian smearing of 0.2 eV. Each energy had a search for lower electronic states. rev-vdW-DF2's also tested for a magnet, and the other methods have spin only where it found one. In a bond or a structure the slab's atoms are marked (s) and the layer's (l), and z is from the slab's highest atom under the layer alone. Atoms count as bonded within 1.22 times the sum of their covalent radii plus 0.1 Å, and hollows of different stacking aren't told apart. Wavenumbers are with the slab held still, so by the reduced mass the stretch of a bond to one of its atoms is too low, by up to about half where that atom is much the lighter. The layer is held still too, so the stretch of a heavy atom's bond to one of its light atoms can be several times too low. The layer's copies are spectators, and whatever the equation names is added to them. Every structure has that same count, which stay whole on the slab but are arranged anew, and its energy is taken against the layer alone, as its own search arranged it, which needn't be the lowest way. What is added can squeeze the spectators into the rest of a small cell, which can cost more than on a wide face at this coverage. Only a metal atom that is added, bare or in a complex, may bond to spectators, and not if one of its ligands is their like. Any other bond to one counts as another species, and so as another step. Whether such a layer would form, or last at a process's temperature, isn't tested here.", "the_layer_alone_in_rev-vdW-DF2": {"copies_by_their_bonds": {"N to 3 Mo": 6, "N to 4 Mo": 6, "N to 2 Mo": 4}}, "known_errors": ["Against 9 binding energies of H, O and small molecules on Ru, Rh and Ir, derived from measurements, the mean absolute error was 0.33 eV (29% of the mean size) in rev-vdW-DF2, 0.49 (43%) in r²SCAN+rVV10, 0.33 (29%) in optB88-vdW and 0.29 (25%) in RPBE. In rev-vdW-DF2, all of them were too strong. RPBE's error is mostly that of NH₃ and two alkanes, which it binds too weakly or not at all. In rev-vdW-DF2, 7 differences between them of over 0.2 eV (0.61 on average) were 25% off, and 100% had the right sign. So rev-vdW-DF2 missed our pass mark (0.2 eV and 25%, with differences under 50% off and 85% right in sign). Trends between faces are barely tested. No measured case had a halogen, a precursor or a large ligand, or was on Mo or a compound.", "That check is of clean faces. Among spectators only two values were checked, water's binding among O on Ru and CO's barrier to burning among O on Rh (with 0.44 of a layer, against the measured 0.5), and the mean absolute error was 0.18 eV (20% of the mean size) in rev-vdW-DF2, 0.33 (37%) in r²SCAN+rVV10, 0.18 (21%) in optB88-vdW and 0.27 (30%) in RPBE. These are too few for a pass.", "A lower arrangement may exist. A fragment that is no step's reactant has seldom had such a start.", "Of 161 random states and tops on covered faces, a search twice as long from another seed found one lower by over 0.1 eV for 29 (18%), by 1.12 eV at most, and only a higher one for 25. It found one for 1 of the 2 that had none.", "In 14 random cases with no spin in the narrower cells, VASP's r²SCAN+rVV10 gave the saddles' heights over their two ends within 0.008 eV of this program's on average (1.0% of their mean size), and 0.04 eV at worst."], "search": "The learned potential PET-MAD relaxed 68 starts, and then 32 changes to the lowest. Some were set aside, as a spectator broke up (11 starts); it bonded to a spectator (4 starts); two spectators came within bonding distance (3 starts). Another learned potential relaxed the lowest again. DFT relaxed 5 of the proposed structures.", "reaction": "NH3(g) → NH* + H2(g)", "its_energy_eV": {"covered": {"rev-vdW-DF2": -0.44, "r²SCAN+rVV10": -0.44, "optB88-vdW": -0.46, "RPBE": 0.04, "range": "0.50 eV, 145% of their mean size (0.02 eV without RPBE)", "signs": "differ, but only by RPBE's"}, "clean": {"rev-vdW-DF2": -1.36, "r²SCAN+rVV10": -1.45, "optB88-vdW": -1.37, "RPBE": -0.9}}, "rise_from_the_clean_face_eV": {"rev-vdW-DF2": 0.92, "r²SCAN+rVV10": 1.0, "optB88-vdW": 0.91, "RPBE": 0.94, "range": "0.09 eV, 10% of their mean size (0.09 eV without RPBE)", "signs": "agree"}, "in_rev-vdW-DF2": {"bonded": "N to 2 Mo", "bonded_on_the_clean_face": "N to 3 Mo", "bonds_to_the_slab_Å": {"N1–Mo(s)": [1.97, 1.98]}, "own_bonds_Å": {"N1–H2": 1.03}, "bader_charge_e": -0.81, "bader_charges_e": {"N1": -1.13, "H2": 0.32}, "work_function_eV": {"the_layer_alone": 3.25, "with_it": 3.13}, "wavenumbers_cm-1": "259 445 489 635 810 3353", "to_the_nearest_spectators_Å": ["N1–H(l) 2.52", "N1–N(l) 2.74", "N1–N(l) 2.75"], "structure_Å": "N1 0.00 0.00 1.39; H2 0.01 0.03 2.42; Mo(s) 0.77 -1.18 0.01; Mo(s) -1.21 0.68 0.00; H(l) 2.35 0.57 0.68; N(l) -2.00 1.88 1.38; N(l) 2.01 -1.87 1.39"}, "run_times": ["a search for a fragment's layers with the learned potential PET-MAD (114 atoms): 2,376 s on 16 vCPUs (AMD EPYC).", "anneals by molecular dynamics, and relaxations with a learned potential, and not DFT (98 atoms): 132 s on one shared H100.", "relaxations with a learned potential, and not DFT, 2 runs (98 to 100 atoms): 1 s each on one shared H100.", "rev-vdW-DF2 relaxation of a slab in our DFT code, 10 runs (98 to 100 atoms): 64 to 178 s each on 16 vCPUs (AMD EPYC, Intel Xeon).", "rev-vdW-DF2 single point on a slab in our DFT code, with a search for lower electronic states, 4 runs (98 to 100 atoms): 36 to 405 s each on 16 vCPUs (AMD EPYC).", "a search for a fragment's poses with the learned potential PET-MAD (68 atoms): 96 s on 16 vCPUs (AMD EPYC).", "a search for a fragment's poses among spectators with the learned potential PET-MAD (100 atoms): 379 s on 16 vCPUs (AMD EPYC).", "r²SCAN+rVV10 single point on a slab in our DFT code, with a search for lower electronic states, 2 runs (98 to 100 atoms): 210 to 230 s each on 16 vCPUs (AMD EPYC).", "optB88-vdW single point on a slab in our DFT code, with a search for lower electronic states, 2 runs (98 to 100 atoms): 59 to 75 s each on 16 vCPUs (AMD EPYC).", "RPBE single point on a slab in our DFT code, with a search for lower electronic states, 2 runs (98 to 100 atoms): 41 to 75 s each on 16 vCPUs (AMD EPYC).", "rev-vdW-DF2 force constants of an adsorbate by finite differences in our DFT code (100 atoms): 277 s on 16 vCPUs (Intel Xeon)."]}